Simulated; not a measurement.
{"formula": "Zr3Cu2Zn3", "space_group": "P-62m", "property": "plasma frequency and Fermi velocity", "method": {"name": "r²SCAN", "program": "The DFT code and BoltzTraP2 26.3.1", "known_error": "In our tests on 28 metals, its plasma frequencies missed the measured ones by 13% in the median and were mostly too high, most of all in the magnets Fe and FeSn, at 1.7 and 2.6 times the measured."}, "notes": ["BoltzTraP2 interpolated the bands from 140 irreducible k-points. The sums over the Fermi surface are at 300 K, without spin–orbit coupling. The plasma frequency is Drude's, unscreened. All electrons are taken to have one mean free path λ, which isn't calculated. Correlations that make electrons heavier are left out."], "structure": {"cell": {"a": 6.636, "c": 3.606}, "sites": [["Zr", "3f", 0.3964, 0, 0], ["Cu", "2d", "1/3", "2/3", 0.5], ["Zn", "3g", 0.7641, 0, 0.5]], "relaxed_in": "r²SCAN", "starting_structure": "a calculated one from the Alexandria database"}, "values": {"plasma_frequency_eV": 3.04, "rms_fermi_velocity_1e5_m_per_s": 2.55, "resistivity_times_mean_free_path_1e-16_ohm_m2": 14.2, "lowest_plasma_frequency_eV": 1.88, "highest_plasma_frequency_eV": 4.54, "resistivity_times_mean_free_path_along_best_axis_1e-16_ohm_m2": 6.51, "resistivity_times_mean_free_path_along_worst_axis_1e-16_ohm_m2": 35.0}, "ground_state": {"method": "r²SCAN", "program": "dft", "energy_above_hull_meV_per_atom": 102, "magnetic_order": "none"}, "notes_on_the_results": {"notes": ["The plasma frequency is 1.88 eV in the ab plane and 4.54 along c, with a root mean square of 3.04. On their own k-mesh, these sums have 0.93 states per eV and atom at the Fermi level.", "The resistivity times λ is 35.0 × 10⁻¹⁶ Ω m² in the ab plane and 6.51 along c, with a harmonic mean of 14.2."]}, "run_times": {"this_property": ["r²SCAN single point with band energies, 2 runs (8 atoms, 396 k-points): 20 s (bands at 140 k-points) and 25 s (bands at 56 k-points) on 4 vCPUs.", "r²SCAN single point with band energies (8 atoms, 396 k-points, bands at 320 k-points): 11 s on 16 vCPUs (AMD EPYC).", "BoltzTraP2, band interpolation and Boltzmann transport, 2 runs (8 atoms, 6 bands): 4 s (56 irreducible k-points) and 4 s (140 irreducible k-points) on 4 vCPUs (AMD EPYC).", "Together these used 6.5 vCPU-minutes."]}}